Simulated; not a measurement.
{"formula": "C14H32CaN10O16", "space_group": "P-1", "property": "relaxed structure and formation energy", "method": {"name": "r²SCAN+rVV10", "program": "dft", "known_error": "On molecular and organic crystals with hydrogen in our tests, none with a Hubbard U, it put 14 formation energies 0.1 eV per atom below their measured enthalpies, and made volumes 5% too small, on average. Its competing phases and elements may have used any of our builds. Put on one zero, their energies agreed within 0.13 meV per atom in nine of ten, but about one magnetic run in fifty ended in another state."}, "notes": ["The hull is built from a list of measured and predicted phases of these elements, in the same method. Most of those were relaxed by a learned potential and then loosely by DFT, which in a few left the potential's cell as it was.", "The formation energy leaves out zero-point energy, which matters with so much hydrogen, and in our tests those of compounds rich in N–H bonds lay 0.06 to 0.19 eV per atom below their measured enthalpies.", "The cohesive energy is relative to free atoms, and not to free molecules.", "An organic compound can lie far above the hull and still keep, since its bonds change only over high barriers.", "The groups are judged by their atoms' distances, and leave out bonds to metals.", "A label such as C1 counts that element's sites, in the structure's order.", "The formation energy is relative to fcc Ca, graphite, O₂ molecules, N₂ molecules and H₂ molecules.", "Our list of phases has no other structure of this formula, so none was compared."], "caution": "Some of these results are doubtful; see the notes after them.", "structure": {"cell": {"a": 7.463, "b": 7.496, "c": 12.379, "alpha": 95.01, "beta": 97.79, "gamma": 109.79}, "sites": [["Ca", "1a", 0, 0, 0], ["C", "2i", 0.1107, 0.0576, 0.3432], ["C", "2i", 0.3145, 0.7173, 0.4868], ["C", "2i", 0.3415, 0.9183, 0.8531], ["C", "2i", 0.3417, 0.2475, 0.5076], ["C", "2i", 0.4419, 0.0622, 0.7809], ["C", "2i", 0.4591, 0.6722, 0.4356], ["C", "2i", 0.4577, 0.1011, 0.3648], ["O", "2i", 0.0582, 0.786, 0.1189], ["O", "2i", 0.1753, 0.4239, 0.7549], ["O", "2i", 0.2104, 0.9502, 0.8951], ["O", "2i", 0.2065, 0.2729, 0.5454], ["O", "2i", 0.2569, 0.2577, 0.11], ["O", "2i", 0.2602, 0.4864, 0.2852], ["O", "2i", 0.2591, 0.6007, 0.0356], ["O", "2i", 0.3966, 0.7787, 0.8677], ["N", "2i", 0.1322, 0.6507, 0.4372], ["N", "2i", 0.3081, 0.1373, 0.4057], ["N", "2i", 0.3595, 0.8286, 0.5843], ["N", "2i", 0.4132, 0.9843, 0.2701], ["N", "2i", 0.4318, 0.5595, 0.3403], ["H", "2i", 0.0371, 0.2884, 0.8389], ["H", "2i", 0.019, 0.1072, 0.3895], ["H", "2i", 0.0307, 0.6861, 0.4717], ["H", "2i", 0.0593, 0.9019, 0.333], ["H", "2i", 0.0961, 0.5715, 0.3614], ["H", "2i", 0.1061, 0.1073, 0.2633], ["H", "2i", 0.1158, 0.6967, 0.0864], ["H", "2i", 0.2593, 0.552, 0.7898], ["H", "2i", 0.238, 0.3902, 0.6963], ["H", "2i", 0.2582, 0.3439, 0.1766], ["H", "2i", 0.2613, 0.4721, 0.0364], ["H", "2i", 0.2744, 0.9274, 0.2272], ["H", "2i", 0.3045, 0.6514, 0.9699], ["H", "2i", 0.3313, 0.0761, 0.7185], ["H", "2i", 0.3833, 0.2409, 0.1215], ["H", "2i", 0.5136, 0.2004, 0.8334]], "relaxed_in": "r²SCAN+rVV10", "before_relaxation": {"source": "a measured one from the Crystallography Open Database", "space_group": "P-1", "cell": {"a": 7.454, "b": 7.615, "c": 12.594, "alpha": 95.85, "beta": 97.04, "gamma": 110.04}, "sites": [["Ca", "1a", 0, 0, 0], ["C", "2i", 0.1161, 0.0626, 0.3454], ["C", "2i", 0.3142, 0.7174, 0.4845], ["C", "2i", 0.3365, 0.9166, 0.8514], ["C", "2i", 0.3442, 0.2495, 0.5078], ["C", "2i", 0.429, 0.0518, 0.7761], ["C", "2i", 0.4581, 0.672, 0.4343], ["C", "2i", 0.4652, 0.1066, 0.3681], ["O", "2i", 0.0613, 0.7928, 0.1167], ["O", "2i", 0.1811, 0.4173, 0.7596], ["O", "2i", 0.2061, 0.9511, 0.8928], ["O", "2i", 0.2075, 0.2746, 0.5436], ["O", "2i", 0.2582, 0.255, 0.1081], ["O", "2i", 0.2628, 0.4885, 0.2844], ["O", "2i", 0.2672, 0.6086, 0.0353], ["O", "2i", 0.3929, 0.7829, 0.867], ["N", "2i", 0.1323, 0.651, 0.434], ["N", "2i", 0.3139, 0.1406, 0.4076], ["N", "2i", 0.3536, 0.826, 0.5808], ["N", "2i", 0.4234, 0.9935, 0.2736], ["N", "2i", 0.436, 0.5621, 0.3404], ["H", "2i", 0.0286, 0.2725, 0.8416], ["H", "2i", 0.0305, 0.1078, 0.3845], ["H", "2i", 0.0429, 0.6788, 0.4641], ["H", "2i", 0.0696, 0.9241, 0.3361], ["H", "2i", 0.1007, 0.579, 0.3703], ["H", "2i", 0.1164, 0.104, 0.2742], ["H", "2i", 0.13, 0.7229, 0.0865], ["H", "2i", 0.2418, 0.5436, 0.7935], ["H", "2i", 0.2438, 0.4011, 0.701], ["H", "2i", 0.2493, 0.3376, 0.1662], ["H", "2i", 0.2731, 0.4869, 0.0326], ["H", "2i", 0.3024, 0.9448, 0.2401], ["H", "2i", 0.3232, 0.6621, 0.9777], ["H", "2i", 0.3264, 0.0516, 0.7181], ["H", "2i", 0.3789, 0.2402, 0.1194], ["H", "2i", 0.4878, 0.1814, 0.8175]]}}, "values": {"formation_energy_eV_per_atom": -0.659, "energy_above_hull_meV_per_atom": 170, "cohesive_energy_eV_per_atom": 4.47, "band_gap_eV": 1.95, "gap_is_direct": false, "least_direct_gap_eV": 1.97, "density_g_per_cm3": 1.65, "volume_Å3_per_atom": 8.75, "magnetic_order": "none", "covalent_groups_of_non_metals_per_formula_unit": {"C7H8N5O4": 2, "H2O": 8}, "dimensions_of_bonding": 0, "is_polar": false, "nearest_neighbours_Å": {"O–H": 0.97, "N–H": 1.02, "C–H": 1.08, "C–O": 1.23, "O–N": 1.28, "C–N": 1.32, "Ca–O": 2.27}, "neighbours": {"Ca": "6 O (2 at 2.27, 2 at 2.36 and 2 at 2.37 Å) [CaO₆ octahedron]", "C1": "3 H (1 at 1.08 and 2 at 1.09 Å) and 1 N at 1.46 Å", "C2": "2 N at 1.32 and 1.34 Å and 1 C at 1.44 Å", "C3": "2 O at 1.25 and 1.26 Å (125° apart) and 1 C at 1.53 Å", "C4": "1 O at 1.23 Å, 1 N at 1.39 Å and 1 C at 1.45 Å", "C5": "2 H at 1.09 Å (108° apart), 1 N at 1.45 Å and 1 C at 1.53 Å (N–C–C 115°)", "C6": "1 N at 1.34 Å and 2 C at 1.44 and 1.45 Å", "C7": "3 N (2 at 1.33 and 1 at 1.38 Å)", "O1 and O5": "2 H at 0.99 to 1.00 Å (106 to 107° apart) and 1 Ca at 2.36 to 2.37 Å", "O2 and O7": "2 H at 0.97 to 0.98 Å (106 to 110° apart)", "O3": "1 C at 1.25 Å and 1 Ca at 2.27 Å", "O4 and O8": "1 C at 1.23 to 1.26 Å", "O6": "1 N at 1.28 Å", "N1": "2 H at 1.02 Å (120° apart) and 1 C at 1.32 Å", "N2": "3 C (1 at 1.38, 1 at 1.39 and 1 at 1.46 Å)", "N3": "2 C at 1.33 and 1.34 Å (119° apart)", "N4": "1 H at 1.02 Å and 2 C at 1.33 and 1.45 Å (C–N–C 122°)", "N5": "1 O at 1.28 Å and 1 C at 1.34 Å (O–N–C 118°)", "H1, H7, H10, H13 and H15": "1 O at 0.98 to 1.00 Å, facing 1 O at 1.64 to 1.73 Å (O–H···O 165 to 180°)", "H2, H4, H6, H14 and H16": "1 C at 1.08 to 1.09 Å", "H3, H5 and H12": "1 N at 1.02 Å, facing 1 O at 1.88 Å (N–H···O 127 to 162°)", "H8, H9 and H11": "1 O at 0.97 Å, facing 1 O at 1.77 to 1.94 Å (O–H···O 147 to 173°)"}, "lowest_mixture_of_other_formulas": [{"formula": "NH4CH2O2N", "space_group": "Ibam", "share_of_atoms": 0.584, "formation_energy_eV_per_atom": -0.731, "structure_is_from": "the Materials Project"}, {"formula": "NH4HCO3", "space_group": "Pccn", "share_of_atoms": 0.24, "formation_energy_eV_per_atom": -0.965, "structure_is_from": "the Materials Project"}, {"formula": "C", "share_of_atoms": 0.101}, {"formula": "CaCO3", "space_group": "Pnma", "share_of_atoms": 0.069, "formation_energy_eV_per_atom": -2.484, "structure_is_from": "the Materials Project"}, {"formula": "N2", "space_group": "P4_2/mnm", "share_of_atoms": 0.007, "formation_energy_eV_per_atom": -0.047, "structure_is_from": "the Materials Project"}], "energy_above_that_mixture_meV_per_atom": 170}, "measured": ["Measured at 120 K: a = 7.454 Å, b = 7.615 Å, c = 12.594 Å, α = 95.85°, β = 97.04° and γ = 110.04° (Acta Crystallographica B, 2004; COD 2102230). The relaxed volume is 3.0% smaller. In the measured cell, the relaxed fractional coordinates put every atom but H within 0.11 Å of its measured place, and every H within 0.26 Å. A measured place of H is often rough, above all where it was found with X-rays, which hardly see H and put it too near the atom that it is bonded to."], "notes_on_the_results": {"notes": ["DFT reaches this structure both by itself and after a learned potential has taken the relaxation's first steps. No distortion of lower symmetry was looked for, except any that an order of spins or orbitals brings, so the crystal may be unstable against one.", "The strongest bonds, judged by their lengths, form separate CaC₁₄O₁₂N₁₀H₂₄ and H₂O groups, and the shortest contact between those is O–H at 1.64 Å. That joins two of one kind of part, and not parts of different kinds. Between atoms other than H it is O–O at 2.61 Å.", "No moments survive from a start with parallel spins.", "The band gap is indirect, from the zone-boundary point k = (0.5, −0.5, 0) to a point near k = (0.24, 0.02, 0.02). The least direct gap lies at the zone-boundary point k = (0.5, 0, 0). Here k is in the reciprocal axes of the conventional cell.", "In our tests on crystals of molecules, so narrow a gap in r²SCAN+rVV10 was typically 25 to 40% narrower than HSE06's, which may itself be too narrow."]}, "run_times": {"relaxation_and_ground_state": ["The learned potential PET-MAD, first guess at the structure, which DFT may not use (73 atoms): 56 s on 4 vCPUs (AMD EPYC).", "r²SCAN+rVV10 single point, 2 runs (73 atoms, 18 k-points, spin-polarised): 15 to 22 s each on 16 vCPUs (Intel Xeon).", "r²SCAN+rVV10 relaxation, 3 runs (73 atoms): from 20 s (12 k-points, 14 steps) to 69 s (18 k-points, 15 steps) on 16 vCPUs, summing to 1.9 min.", "r²SCAN+rVV10 single point with band energies, 3 runs (73 atoms, 18 k-points): from 15 s (bands at 60 k-points) to 61 s (bands at 96 k-points) on 16 vCPUs, summing to 93 s.", "Together these used 69 vCPU-minutes."]}}